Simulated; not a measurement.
{"formula": "Sr3Mo2N6", "space_group": "Imm2", "property": "refractive index and optical absorption", "method": {"name": "r²SCAN by independent particles, moved to HSE06's gap, without excitons, local fields, phonons or spin–orbit coupling", "program": "dft", "known_error": "In our tests on 54 crystals with direct gaps over 1.2 eV, it missed the refractive index measured below the gap by 3% on average, while Abbe numbers were about a quarter too high, and absorption near the edge was often only half the measured."}, "notes": ["The onsets share the error of HSE06's gap. In our tests on 150 semiconductors to which it gave 1 to 4 eV, HSE06 missed the measured gap by 0.3 eV on average, and was up to about 1 eV too narrow in ionic ones.", "Coordinates of k are in the reciprocal axes of the conventional cell.", "The remaining notes are on the crystal's structure and ground state.", "The gap in r²SCAN is typically 20 to 30% too narrow, by our tests."], "caution": "The crystal's structure or ground state is in some doubt; see the notes after the results.", "values": {"refractive_index_at_long_wavelengths": 2.6, "electronic_permittivity": 6.74, "refractive_index_at_589_nm": 2.86, "refractive_index_at_589_nm_by_polarisation": {"along a": 3.08, "along b": 2.75, "along c": 2.74}, "birefringence_at_long_wavelengths": 0.196, "birefringence_at_589_nm": 0.347, "abbe_number": null, "onset_of_direct_absorption_at_1_per_μm_eV": 2.38, "onset_above_band_gap_eV": 0.37, "onset_of_direct_absorption_at_10_per_μm_eV": 2.9, "direct_absorption_at_589_nm_per_μm": 0, "efficiency_of_an_ideal_solar_cell_0.5_μm_thick_by_direct_absorption_percent": 12.4}, "structure": {"cell": {"a": 3.575, "b": 20.623, "c": 4.77}, "sites": [["Sr", "2a", 0, 0, 0], ["Sr", "4d", 0, 0.1836, 0.0738], ["Mo", "4d", 0, 0.3939, 0.0537], ["N", "4d", 0, 0.0765, 0.439], ["N", "4d", 0, 0.3074, 0.9941], ["N", "4d", 0, 0.4054, 0.4257]], "relaxed_in": "r²SCAN", "starting_structure": "a guess, made by putting other elements into another crystal's structure, and relaxing or resizing it with learned potentials"}, "ground_state": {"method": "r²SCAN", "program": "dft", "energy_above_hull_meV_per_atom": 0, "magnetic_order": "none"}, "notes_on_the_results": {"notes": ["Every transition is moved up by 0.57 eV, which makes the least direct gap 2.29 eV, as in HSE06. The band gap in HSE06 is 2.01 eV, and without phonons nothing is absorbed between the two.", "The transition across r²SCAN's least direct gap, at the zone-boundary point k = (0.5, 0, 0.5), is weak: its Kane energy 2|p|²/m is 0.11 eV, as a mean over polarisations (0.00 along a, 0.32 along b and 0.00 along c). The first transition at that point whose mean Kane energy is 1 eV or more lies 0.94 eV higher.", "Some polarisation reaches 1 per μm at 2.32 eV, and at 2.88 eV all of them do, a spread of 0.55 eV. By axis, it is first reached at 2.39 eV along a, 2.32 eV along b and 2.88 eV along c.", "Up to 9 eV, the mean ε₂, smoothed, has peaks of 8.4 at 3.8 eV and 7.5 at 7.5 eV.", "The mean index rises by 0.2997 from 656 to 486 nm, for an Abbe number of 6.2, which doesn't count, since the crystal absorbs at or near those wavelengths.", "Sunlight (AM1.5G) offers 14.4 mA/cm² above the band gap of 2.01 eV, of which a film 500 nm thick on a mirror, with no reflection at its front, absorbs 7.9 by direct transitions. With only the radiative loss of a perfect absorber with that gap, a film's efficiency would be 12.4%.", "The remaining notes are on the crystal's structure and ground state.", "The crystal's relaxation moved far from the starting structure.", "The crystal's relaxation began in space group C2 with 11 atoms in the primitive cell, and ended within 0.03 Å of the higher symmetry of space group Imm2."]}, "run_times": {"this_property": ["HSE06 single point with band energies (11 atoms, 120 k-points, bands at 3 k-points): 47 s on 16 vCPUs (AMD EPYC).", "r²SCAN single point with independent-particle optics, 2 runs (11 atoms, 96 k-points): 24 s (1 k-point for the optics, 42 empty bands) and 4.1 min (62 empty bands) on 4 vCPUs (AMD EPYC).", "Together these used 30 vCPU-minutes."]}}